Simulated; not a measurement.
{"formula": "Zr5Co2Ni", "space_group": "I4/mcm", "property": "electric field gradients and quadrupole couplings", "method": {"name": "r²SCAN", "program": "our DFT code", "known_error": "In our tests on 74 crystals, none a known magnet or with a U, 83 quadrupole couplings lay typically 10% from the measured ones, but small ones can be far off, and in four salts with nearly degenerate d orbitals Fe's Mössbauer splittings were mostly 1.6 to 3 times too large."}, "notes": ["The gradients are for atoms at rest. Vzz is the tensor's principal value of largest size. A coupling is the size of eQVzz/h, for the isotope's tabulated quadrupole moment Q (Stone, IAEA, INDC(NDS)-0833, 2021). A site's number counts its element's sites in the structure's order.", "The gradient at Ni is less sure than the known error says. In our repeats of gradients over 0.3 × 10²¹ V/m² that passed our other checks, our DFT code's and VASP's sizes differed by over a quarter at 17 of 48 sites of Ni and 12 of 44 of Ir, against 4% of all others.", "The gradients are those of the magnetic state, whose order, uneven filling of the orbitals or slight distortion can give a site a gradient or an asymmetry that the structure's symmetry forbids. Where it makes a site's atoms differ, the largest is given. An NQR line leaves out the hyperfine field of that order, which would split it.", "The remaining notes are on the crystal's structure and ground state.", "r²SCAN puts the magnetic metals Cr, Fe and Co too low in energy beside many of their compounds, so one that has been made can seem unstable, most of all where that element is among its competing phases."], "caution": "Some of these results are doubtful; see the notes after them.", "structure": {"cell": {"a": 6.534, "c": 13.478}, "sites": [["Zr", "4c", 0, 0, 0], ["Zr", "16l", 0.1683, 0.6683, 0.1487], ["Co", "8h", 0.3693, 0.8693, 0], ["Ni", "4a", 0, 0, 0.25]], "relaxed_in": "r²SCAN", "starting_structure": "a calculated one from the Alexandria database"}, "values": {"sites": {"Zr1": {"Vzz_1e21_V_per_m2": 4.79, "asymmetry": 0.03, "isotope": "91Zr", "quadrupole_coupling_size_MHz": 20.4, "highest_NQR_line_MHz": 6.12}, "Zr2": {"Vzz_1e21_V_per_m2": 3.7, "asymmetry": 0.06, "isotope": "91Zr", "quadrupole_coupling_size_MHz": 15.7, "highest_NQR_line_MHz": 4.72}, "Co": {"Vzz_1e21_V_per_m2": 4.56, "asymmetry": 0.06, "Vzz_axis": "at right angles to c", "isotope": "59Co", "quadrupole_coupling_size_MHz": 46.3, "highest_NQR_line_MHz": 9.93}, "Ni": {"Vzz_1e21_V_per_m2": 0.61, "asymmetry": 0.0, "isotope": "61Ni", "quadrupole_coupling_size_MHz": 2.39, "highest_NQR_line_MHz": 1.19}}}, "ground_state": {"method": "r²SCAN", "program": "our DFT code", "energy_above_hull_meV_per_atom": 116, "magnetic_order": "antiferromagnetic", "kind_of_order_is_decided_in_this_method": false}, "notes_on_the_results": {"notes": ["Among the atoms of Co, Vzz lies along 2 different directions.", "By Löwdin's projections, Co's d orbitals hold 7.92 electrons, and dxy + dx²−y² − (dxz + dyz)/2 − dz² is −0.04, with z along the axis of Vzz. These counts move charge from anions to cations, so they compare only between sites with like neighbours, and to about 0.03 electron. A positive imbalance makes Vzz more positive, but uneven p orbitals, which aren't counted, often outweigh it.", "At Zr1, Zr2 and Ni, a coarser mesh of k-points may change the gradient by up to a quarter, or by 0.04 × 10²¹ V/m² where it is small.", "The remaining notes are on the crystal's structure and ground state.", "The magnetic order is undecided, since the lowest states are too close to rank with confidence. DFT often gives a metal weak moments that the real one lacks, so this one's may not be real."]}, "run_times": {"this_property": ["Our DFT code, r²SCAN single point with electric field gradients, 2 runs (32 atoms, spin-polarised): 3.1 min (192 k-points) and 5.1 min (100 k-points) on 16 vCPUs.", "Our DFT code, r²SCAN single point (32 atoms, 196 k-points, spin-polarised): 2.9 min on 16 vCPUs (AMD EPYC).", "Together these used 3.0 vCPU-hours."]}}